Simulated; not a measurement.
{"formula": "Zr3Co2Ru", "space_group": "Cmmm", "property": "electric field gradients and quadrupole couplings", "method": {"name": "r²SCAN", "program": "dft", "known_error": "In our tests on 74 crystals, none a known magnet or with a U, 83 quadrupole couplings lay typically 10% from the measured ones, but small ones can be far off, and in four salts with nearly degenerate d orbitals Fe's Mössbauer splittings were mostly 1.6 to 3 times too large."}, "notes": ["The gradients are for atoms at rest. Vzz is the tensor's principal value of largest size. A coupling is the size of eQVzz/h, for the isotope's tabulated quadrupole moment Q (Stone, IAEA, INDC(NDS)-0833, 2021). A site's number counts its element's sites in the structure's order.", "The gradients are those of the magnetic state, whose order, uneven filling of the orbitals or slight distortion can give a site a gradient or an asymmetry that the structure's symmetry forbids. Where it makes a site's atoms differ, the largest is given. An NQR line leaves out the hyperfine field of that order, which would split it.", "The remaining notes are on the crystal's structure and ground state.", "r²SCAN puts the magnetic metals Cr, Fe and Co too low in energy beside many of their compounds, so one that has been made can seem unstable, most of all where that element is among its competing phases.", "r²SCAN can give a metal moments that are too large, or that the real one lacks, and can choose the wrong order."], "caution": "Some of these results are doubtful; see the notes after them.", "values": {"sites": {"Zr1": {"Vzz_1e21_V_per_m2": -3.09, "asymmetry": 0.53, "isotope": "91Zr", "quadrupole_coupling_size_MHz": 13.1, "highest_NQR_line_MHz": 3.76}, "Zr2": {"Vzz_1e21_V_per_m2": -1.64, "asymmetry": 0.79, "isotope": "91Zr", "quadrupole_coupling_size_MHz": 7.0, "highest_NQR_line_MHz": 1.92}, "Co": {"Vzz_1e21_V_per_m2": -0.26, "asymmetry": 0.09, "Vzz_axis": "along c", "isotope": "59Co", "quadrupole_coupling_size_MHz": 2.62, "highest_NQR_line_MHz": 0.56}, "Ru": {"Vzz_1e21_V_per_m2": -1.35, "asymmetry": 0.83, "isotope": "101Ru", "quadrupole_coupling_size_MHz": 15.1, "highest_NQR_line_MHz": 4.09}}}, "structure": {"cell": {"a": 4.573, "b": 13.736, "c": 3.215}, "sites": [["Zr", "2a", 0, 0, 0], ["Zr", "4i", 0, 0.3315, 0], ["Co", "4j", 0, 0.1661, 0.5], ["Ru", "2c", 0.5, 0, 0.5]], "relaxed_in": "r²SCAN", "starting_structure": "a calculated one from the Alexandria database"}, "ground_state": {"method": "r²SCAN", "program": "dft", "energy_above_hull_meV_per_atom": 8, "magnetic_order": "ferromagnetic"}, "notes_on_the_results": {"notes": ["At Co, a coarser mesh of k-points changes the gradient by 13%.", "By Löwdin's projections, Co's d orbitals hold 7.77 electrons, and dxy + dx²−y² − (dxz + dyz)/2 − dz² is 0.00, with z along the axis of Vzz. These counts move charge from anions to cations, so they compare only between sites with like neighbours, and to about 0.03 electron. A positive imbalance makes Vzz more positive, but uneven p orbitals, which aren't counted, often outweigh it.", "At Zr1, Zr2 and Ru, a coarser mesh of k-points may change the gradient by up to a quarter, or by 0.04 × 10²¹ V/m² where it is small.", "Where the asymmetry is near 1, Vzz's sign and axis say little."]}, "run_times": {"this_property": ["r²SCAN single point with electric field gradients, 2 runs (6 atoms, spin-polarised): 38 s (1,920 k-points) and 77 s (3,900 k-points) on 16 vCPUs (Intel Xeon).", "r²SCAN single point (6 atoms, 864 k-points, spin-polarised): 1.8 min on 4 vCPUs (Intel Xeon).", "Together these used 38 vCPU-minutes."]}}